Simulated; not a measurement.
{"formula": "BaNi4As2", "space_group": "R-3m", "property": "Bader charges", "method": {"name": "r²SCAN, with Bader's analysis of the density", "program": "our DFT code", "known_error": "In our tests on over 100 crystals, our DFT code's and VASP's mean charges of an element differed by 0.01 e in the median, and by about 0.3 e at most, in perchlorates, where our DFT code's match a calculation with all the electrons."}, "notes": ["Sites are numbered by element in the order of the structure's list, and are given only where an element's atoms differ by 0.05 e or more.", "A Bader charge is not an oxidation state: in a salt it's usually smaller, and in an alloy it also counts how the atoms share the space.", "Our own script averages the atoms' charges, and gives any maximum of the density on a bond between two like atoms of a non-metal or metalloid to those atoms.", "Electrons between the atoms, as in an electride, count as an atom's unless the density has a maximum there."], "values": {"mean_charges_e": {"Ba": 1.19, "Ni": 0.01, "As": -0.62}, "charges_of_unlike_sites_e": {"Ni1": 0.07, "Ni2": -0.05}, "mean_basin_volumes_Å3": {"Ba": 26.5, "Ni": 11.9, "As": 20.4}}, "structure": {"cell": {"a": 4.005, "c": 24.837}, "sites": [["Ba", "3a", 0, 0, 0], ["Ni", "6c", 0, 0, 0.1462], ["Ni", "6c", 0, 0, 0.4492], ["As", "6c", 0, 0, 0.24]], "relaxed_in": "r²SCAN", "starting_structure": "a calculated one from the Alexandria database"}, "ground_state": {"method": "r²SCAN", "program": "our DFT code", "energy_above_hull_meV_per_atom": 58, "magnetic_order": "none"}, "run_times": {"this_property": ["Our DFT code, r²SCAN single point with Bader charges (7 atoms, 800 k-points): 36 s on 4 vCPUs (Intel Xeon)."]}}